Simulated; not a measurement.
{"formula": "K2TiF6", "space_group": "P-3m1", "property": "Seebeck coefficient against doping and temperature", "of": {"carriers": "holes"}, "method": {"name": "Boltzmann equation at a constant relaxation time, on HSE06's bands with spin–orbit coupling, as our own script fitted them to its levels and r²SCAN's", "program": "The DFT code and BoltzTraP2 26.3.1", "known_error": "In our only tests with gaps over 1 eV in r²SCAN, on three oxides and TiCoSb, whose gaps reach 2.2 eV, it fell short of all 14 measured coefficients, typically by a third."}, "notes": ["BoltzTraP2 interpolated the bands from 63 k-points that symmetry leaves distinct, and misses further points near the edges by about 2 meV.", "Each mass is that of one parabolic band with as many holes and the same conductivity or Seebeck coefficient.", "The values without an axis are for grains of all orientations side by side.", "While one sign of carrier conducts, the coefficient depends on how the relaxation time changes with energy, and not on its length. The second set of values has scattering in proportion to the density of states, which in doped crystals missed measurements by more, nearly always falling short, and sometimes had the wrong sign.", "Doping only moves the Fermi level in the static crystal's bands, which is crude at 10²¹ per cm³. Phonon drag and polarons are left out, and whether the crystal can be so doped or so heated isn't calculated.", "The remaining notes are on the crystal's structure and ground state.", "The gap of a halide in r²SCAN is typically 25 to 35% too narrow, by our tests."], "caution": "Some of these results are doubtful; see the notes after them.", "values": {"net_doping_per_cm3": [1e+18, 1e+19, 1e+20, 1e+21], "seebeck_coefficient_microvolt_per_K": {"300 K": [863, 665, 466, 268], "600 K": [920, 722, 523, 325], "900 K": [951, 753, 555, 357]}, "seebeck_coefficient_with_scattering_by_density_of_states_microvolt_per_K": {"300 K": [852, 654, 456, 262], "600 K": [924, 726, 528, 331], "900 K": [963, 765, 566, 368]}, "seebeck_coefficient_by_axis_microvolt_per_K": {"a": {"300 K": [890, 692, 493, 295], "600 K": [928, 730, 531, 332], "900 K": [945, 747, 549, 349]}, "c": {"300 K": [829, 631, 432, 232], "600 K": [904, 706, 508, 311], "900 K": [963, 765, 567, 370]}}, "conductivity_over_relaxation_time_1e18_per_ohm_m_s": {"300 K": [0.0024, 0.025, 0.24, 2.4], "600 K": [0.0018, 0.018, 0.18, 1.8], "900 K": [0.0016, 0.016, 0.16, 1.6]}, "conductivity_over_relaxation_time_by_axis_1e18_per_ohm_m_s": {"a": {"300 K": [0.002, 0.02, 0.2, 2.0], "600 K": [0.0018, 0.018, 0.18, 1.8], "900 K": [0.0015, 0.015, 0.15, 1.5]}, "c": {"300 K": [0.0033, 0.033, 0.33, 3.0], "600 K": [0.0019, 0.019, 0.19, 1.9], "900 K": [0.0017, 0.017, 0.17, 1.6]}}, "fermi_level_below_the_valence_band_top_eV": {"300 K": [-0.21, -0.15, -0.09, -0.03], "600 K": [-0.46, -0.35, -0.23, -0.1], "900 K": [-0.73, -0.55, -0.37, -0.19]}, "conductivity_mass_in_electron_masses": {"300 K": [12, 12, 12, 12], "600 K": [15, 15, 15, 16], "900 K": [18, 18, 18, 18]}, "seebeck_mass_in_electron_masses": {"300 K": [17, 17, 17, 17], "600 K": [14, 14, 14, 13], "900 K": [12, 12, 12, 11]}, "highest_power_factor_over_relaxation_time_1e10_W_per_m_K2_s": {"300 K": 17, "600 K": 19, "900 K": 20}, "doping_at_that_power_factor_per_cm3": {"300 K": 1e+21, "600 K": 1e+21, "900 K": 1e+21}, "seebeck_coefficient_at_that_power_factor_microvolt_per_K": {"300 K": 268, "600 K": 325, "900 K": 357}, "gap_of_these_bands_eV": 7.14}, "structure": {"cell": {"a": 5.7, "c": 4.603}, "sites": [["K", "2d", "1/3", "2/3", 0.2998], ["Ti", "1a", 0, 0, 0], ["F", "6i", 0.1576, 0.8424, 0.7735]], "relaxed_in": "r²SCAN", "starting_structure": "a measured one from the Crystallography Open Database"}, "ground_state": {"method": "r²SCAN", "program": "dft", "energy_above_hull_meV_per_atom": 0, "magnetic_order": "none"}, "notes_on_the_results": {"notes": ["The holes are so heavy that they may hop rather than move in bands, which the calculation assumes.", "The bands are r²SCAN's, corrected by a fit to HSE06's own levels at 50 k-points. Near the edges the fit misses a point that is left out of it by about 2 meV, on average.", "The bands have a gap of 7.14 eV, against a gap of 5.47 eV in r²SCAN with spin–orbit coupling.", "Within 0.3 eV of their top, the valence bands have maxima at a point near k = (0, 0.25, 0.32) (2 valleys), at Γ (one valley), at a point near k = (0, 0, 0.3) (2 valleys, 0.03 eV lower), at a point near k = (0, 0, 0.17) (2 valleys, 0.07 eV lower) and further off at other points. Here k is in the reciprocal axes of the conventional cell. Valleys with a barrier of under 15 meV between them count as one.", "The highest power factor is sought among the dopings of 10¹⁷ to 10²¹ per cm³ that give the coefficient the carriers' own sign, and leave the Fermi level within 0.5 eV of the gap. At 300, 600 and 900 K it is still rising at one of those limits."]}, "run_times": {"this_property": ["r²SCAN+SOC single point with band energies, 2 runs (9 atoms, 80 k-points): 10 s (bands at 48 k-points) and 13 s (bands at 51 k-points) on 16 vCPUs (AMD EPYC).", "r²SCAN+SOC single point with band energies, 2 runs (9 atoms, 80 k-points): 10 s (bands at 4 k-points) and 13 s (bands at 12 k-points) on 4 vCPUs (AMD EPYC).", "Gaussian-process model of a hybrid's correction to the bands, 3 runs: 1 to 2 s each on 4 vCPUs (AMD EPYC), summing to 5 s.", "HSE06+SOC single point with band energies, 2 runs (9 atoms, 48 k-points, light settings): 70 s (bands at 21 k-points) and 70 s (bands at 17 k-points) on 16 vCPUs (AMD EPYC).", "BoltzTraP2, band interpolation and Boltzmann transport (9 atoms, 12 bands, 63 irreducible k-points): 5 s on 4 vCPUs (AMD EPYC).", "BoltzTraP2, band interpolation and search for valleys (9 atoms, 12 bands, 63 irreducible k-points): 2 s on 4 vCPUs (AMD EPYC).", "Together these used 46 vCPU-minutes."]}}